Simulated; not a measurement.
{"step": "RuCl2(CO)3* → RuCl2(CO)2* + CO*", "covered_by": "CH3*, 6 in the cell, or 6.2 a nm²", "face": "CsCl-type RuSi(110)", "about": "Part of a network of reactions for the thermal atomic layer deposition of RuSi on itself. The slab was cut from the crystal at rev-vdW-DF2's lattice (a = 2.931 Å), and is 6.3 Å thick, with its lowest 50% of atoms held and Ru and Si outermost. In rev-vdW-DF2 it had the lowest surface energy of 8 endings of 5 low-index faces that aren't polar, each in its smallest cell, at chemical potentials midway between those of the film's equilibria with its two neighbouring solids. In rev-vdW-DF2's tests of this slab with Cl, CO and an adatom, a finer k-mesh than the energies' moved an energy of adsorption by up to 0.03 eV (1.5%), a wider cell (where the site was the same) by 0.02 eV (1.1%), and more held layers by 0.04 eV (2.2%), where the percentages are of those energies' mean size. The film is taken to be this form of the crystal, though it may grow in another, or be amorphous.", "method": "Plane-wave PAW DFT in our DFT code. rev-vdW-DF2 made the structures and vibrations, from starts that learned potentials proposed, and r²SCAN+rVV10, optB88-vdW and RPBE are single points on those structures. optB88-vdW is close kin to rev-vdW-DF2, so their agreement shows little. RPBE has no dispersion, so it binds large fragments too weakly, to the slab and to each other. A star marks what is adsorbed. Energies are electronic, with no zero-point energy unless they say so. PET-MAD ran with D3 dispersion. The slab is Ru32Si32, with its lowest 32 atoms held, in a cell of 0.97 nm² by 25 Å, with a dipole correction. Its k-mesh is 2×2 shifted for structures and 3×3 for energies, which are extrapolated from a Gaussian smearing of 0.2 eV. Each energy had a search for lower electronic states. rev-vdW-DF2's also tested for a magnet, and the other methods have spin only where it found one. In a bond or a structure the slab's atoms are marked (s) and the layer's (l), and z is from the slab's highest atom under the layer alone. Atoms count as bonded within 1.22 times the sum of their covalent radii plus 0.1 Å, and hollows of different stacking aren't told apart. Wavenumbers are with the slab held still, so by the reduced mass the stretch of a bond to one of its atoms is too low, by up to about half where that atom is much the lighter. The layer is held still too, so the stretch of a heavy atom's bond to one of its light atoms can be several times too low. The layer's copies are spectators, and whatever the equation names is added to them. Every structure has that same count, which stay whole on the slab but are arranged anew, and its energy is taken against the layer alone, as its own search arranged it, which needn't be the lowest way. What is added can squeeze the spectators into the rest of a small cell, which can cost more than on a wide face at this coverage. Only a metal atom that is added, bare or in a complex, may bond to spectators, and not if one of its ligands is their like. Any other bond to one counts as another species, and so as another step. Whether such a layer would form, or last at a process's temperature, isn't tested here. Each reactant and product is at its lowest found, in a cell of its own with the whole layer. But RuCl2(CO)3* was sought by landing the free molecule, so a lower form may lie behind a barrier. A path may pass through such a form, and the values still count from the given one.", "the_layer_alone_in_rev-vdW-DF2": {"copies_by_their_bonds": {"C to 1 Ru": 6}}, "search": "The learned potential PET-MAD began 18 scans and 40 guesses with the bonds half made, tried tops in 112 further arrangements of the spectators, and refined the lowest. DFT tried 3 of its lowest paths, and a lower one may exist. Moves between sites, of the spectators too, are taken to be faster than the step.", "known_errors": ["Against 15 barriers of small molecules on Ru, Rh, Ir and NiAl, derived from measurements (three are those of functionals that match molecular beams, one of them RPBE), the mean absolute error was 0.41 eV (46% of the mean size) in rev-vdW-DF2, 0.50 (55%) in r²SCAN+rVV10, 0.35 (39%) in optB88-vdW and 0.16 (18%) in RPBE. On average rev-vdW-DF2 put the 7 from the gas 0.56 eV (77%) too low, the 5 splittings on the surface 0.29 eV (31%) too low and the 3 recombinations 0.28 eV (22%) too high. In rev-vdW-DF2, 29 differences between them of over 0.2 eV (0.87 on average) were 58% off, and 86% had the right sign. So rev-vdW-DF2 missed our pass mark (0.2 eV and 25%, with differences under 50% off and 85% right in sign). RPBE met it. Trends between faces are barely tested. No measured case had a halogen, a precursor or a large ligand, or was on Mo or a silicide.", "In all 26 whole reactions that were checked against tabulated enthalpies (of metal halides, carbonyls and RuO₄), all four methods put the way from the gaseous precursor to the film too far uphill, by a mean 1.6 to 1.9 eV a molecule (47% to 57% of the mean size). Their spread doesn't show this error, and how it's shared among the steps is unknown.", "That check is of clean faces. Among spectators only two values were checked, water's binding among O on Ru and CO's barrier to burning among O on Rh (with 0.44 of a layer, against the measured 0.5), and the mean absolute error was 0.18 eV (20% of the mean size) in rev-vdW-DF2, 0.33 (37%) in r²SCAN+rVV10, 0.18 (21%) in optB88-vdW and 0.27 (30%) in RPBE. These are too few for a pass.", "A lower arrangement may exist. A fragment that is no step's reactant has seldom had such a start.", "Of 161 random states and tops on covered faces, a search twice as long from another seed found one lower by over 0.1 eV for 29 (18%), by 1.12 eV at most, and only a higher one for 25. It found one for 1 of the 2 that had none.", "In 14 random cases with no spin in the narrower cells, VASP's r²SCAN+rVV10 gave the saddles' heights over their two ends within 0.008 eV of this program's on average (1.0% of their mean size), and 0.04 eV at worst."], "outcome": "The top is a saddle that was converged on DFT's forces, with a negative curvature along its mode. DFT relaxations from its two sides gave the structures before and after it. Those could stop at 0.05 eV/Å, so either may be a shelf and no true minimum.", "top_above_the_reactants_eV": {"covered": {"rev-vdW-DF2": 0.65, "r²SCAN+rVV10": 0.3, "optB88-vdW": 0.6, "RPBE": 0.61, "range": "0.35 eV, 65% of their mean size (0.35 eV without RPBE)"}, "clean": {"rev-vdW-DF2": 0.51, "r²SCAN+rVV10": 0.48, "optB88-vdW": 0.44, "RPBE": 0.35}}, "top_above_the_free_molecule_eV": {"covered": {"rev-vdW-DF2": -0.86, "r²SCAN+rVV10": -1.47, "optB88-vdW": -1.1, "RPBE": 2.34, "range": "3.81 eV, 264% of their mean size (0.61 eV without RPBE)", "signs": "differ, but only by RPBE's"}, "clean": {"rev-vdW-DF2": -2.65, "r²SCAN+rVV10": -2.89, "optB88-vdW": -2.65, "RPBE": -0.83}}, "rise_of_the_top_from_the_clean_face_eV": {"rev-vdW-DF2": 1.78, "r²SCAN+rVV10": 1.42, "optB88-vdW": 1.55, "RPBE": 3.17, "range": "1.75 eV, 88% of their mean size (0.36 eV without RPBE)", "signs": "agree"}, "entrance": "PET-MAD pressed the molecule through the layer onto the slab and lifted it off in several ways, and DFT relaxed only the highest point of the lowest one or two, with the height of its centre held and springs that keep its bonds from stretching far, which can raise it. A point whose layer then moved by over 0.8 Å is passed over, so the easiest way in may be lower. It lay 5.0 Å from the slab, and at -0.26 eV against the free molecule in rev-vdW-DF2. So no clear barrier over the gas was seen, but the potential may hide one further in. The layer moved by up to 0.5 Å in that relaxation, so a point further in may lie higher.", "rates": {"about": "By transition-state theory, at kT/h over the highest in free energy of the top and the two sides, with no tunnelling, diffusion or count of equivalent paths. Where two fragments meet, a constant is per site, and is to be multiplied by both coverages. The adsorbate's atoms vibrate harmonically on a rigid slab, with imaginary modes and those under 50 cm⁻¹ raised to that, which understates the entropy of what is loosely bound. They leave out the layer's own vibrations and the entropy of its arrangements. The products apart have no energy here, so no rise to them is counted.", "°C": [200, 300, 400], "forward": {"rev-vdW-DF2_zero_point_change_to_the_top_eV": -0.02, "rev-vdW-DF2_prefactor_over_the_top_at_300_°C_per_s": "5.2e+12", "log10_rate_constant_per_s": {"rev-vdW-DF2": [6.1, 7.2, 8.1], "r²SCAN+rVV10": [9.7, 10.2, 10.6], "optB88-vdW": [6.5, 7.6, 8.4], "RPBE": [6.4, 7.6, 8.4], "range": [3.6, 3.0, 2.5], "range_without_RPBE": [3.6, 3.0, 2.5]}}, "from_the_gas": {"about": "Of an ideal gas that is trapped at every collision, and then either leaves or takes this step, on 15 sites a nm². It assumes a free way to where the path begins, which may be a ready hole in the layer, so the real chance may be orders of magnitude lower.", "collisions_per_site_and_s_at_10_Pa": [5000.0, 4600.0, 4200.0], "log10_chance_per_collision_if_the_way_in_is_free": {"rev-vdW-DF2": [0.0, -0.6, -1.5], "r²SCAN+rVV10": [0.0, 0.0, 0.0], "optB88-vdW": [0.0, 0.0, -0.2], "RPBE": [-33.1, -28.7, -25.5], "range": [33.1, 28.7, 25.5], "range_without_RPBE": [0.0, 0.6, 1.5]}}}, "in_rev-vdW-DF2": {"apart": {"RuCl2(CO)3*": "Ru to 2 Ru and 1 Si; C to 1 Ru (×2); Cl to 1 Ru and 1 Si; Cl to 1 Ru"}, "along_the_path": {"before": {"eV_against_the_top_on_the_structures_mesh": -0.21, "parting_Ru1–C2_Å": 1.99, "bonded": "Ru to 2 Ru and 1 Si; C to 1 Ru (×2); Cl to 1 Ru; Cl to 1 Ru and 1 Si"}, "top": {"eV_against_the_top_on_the_structures_mesh": 0.0, "parting_Ru1–C2_Å": 2.3, "bonded": "Ru to 2 Ru and 1 Si; C to 1 Ru (×2); Cl to 1 Ru"}, "after": {"eV_against_the_top_on_the_structures_mesh": -0.58, "parting_Ru1–C2_Å": 3.37, "bonded": "Ru to 2 Ru and 1 Si; C to 1 Ru (×2); Cl to 1 Ru"}}, "at_the_top": {"bonds_to_the_slab_Å": {"Ru1–Si(s)": [2.4], "Ru1–Ru(s)": [2.9, 3.01], "C2–Ru(s)": [1.97], "C6–Ru(s)": [2.09], "Cl8–Ru(s)": [2.48]}, "own_bonds_Å": {"Ru1–C2": 2.3, "C2–O3": 1.18, "Ru1–C4": 1.94, "C4–O5": 1.15, "Ru1–C6": 1.99, "C6–O7": 1.19, "Ru1–Cl8": 2.54, "Ru1–Cl9": 2.38}, "bader_charge_e": -1.24, "bader_charges_e": {"Ru1": 0.58, "C2": 0.74, "O3": -1.13, "C4": 1.01, "O5": -1.09, "C6": 0.72, "O7": -1.12, "Cl8": -0.48, "Cl9": -0.47}, "work_function_eV": {"the_layer_alone": 4.92, "with_it": 5.12}, "wavenumbers_cm-1": "76i 56 77 93 121 129 135 158 179 195 205 214 231 272 299 353 376 394 410 416 464 491 518 538 1732 1778 2021", "to_the_nearest_spectators_Å": ["O3–H(l) 2.15", "Cl9–H(l) 2.48", "Cl8–H(l) 2.51"], "structure_Å": "Ru1 0.00 0.00 2.01; C2 -0.57 2.23 2.05; O3 -0.97 2.73 3.04; C4 -0.02 0.37 3.91; O5 -0.03 0.58 5.04; C6 -1.95 -0.41 2.02; O7 -2.61 -0.98 2.83; Cl8 2.52 -0.21 2.24; Cl9 0.15 -2.32 2.54; Si(s) 0.72 0.13 -0.27; Ru(s) -0.18 2.34 0.13; Ru(s) -2.08 0.11 0.00; Ru(s) 3.22 0.13 -0.11; H(l) -3.01 2.96 2.43; H(l) -2.10 -3.34 2.74; H(l) 1.79 2.01 3.15"}}, "notes": ["In RPBE the reactant lies above the free molecule at this structure, so barriers and rates from that state mean little there."], "doubts": ["Some of these results are doubtful; see the notes after them."], "notes_on_the_results": {"doubts": ["RuCl2(CO)3*, with the layer, moves an atom of the slab by about 1.07 Å, so it doesn't simply lie on the face as that was cut.", "In rev-vdW-DF2 2 of 6 starts of RuCl2(CO)3* didn't stay as they were. The lowest of those bonded to a spectator, or changed or pushed off one, 0.27 eV below the given state, which may be short-lived.", "The top, with the layer, moves an atom of the slab by about 0.92 Å, so it doesn't simply lie on the face as that was cut."]}, "run_times": ["a search for a fragment's layers with the learned potential PET-MAD (120 atoms): 3,605 s on 16 vCPUs (AMD EPYC).", "anneals by molecular dynamics, and relaxations with a learned potential, and not DFT (88 atoms): 97 s on one shared H100.", "relaxations with a learned potential, and not DFT (88 atoms): 2 s on one shared H100.", "rev-vdW-DF2 relaxation of a slab in our DFT code, 5 runs (88 atoms): 67 to 276 s each on 16 vCPUs (AMD EPYC, Intel Xeon).", "rev-vdW-DF2 single point on a slab in our DFT code, with a search for lower electronic states, 4 runs (88 to 97 atoms): 20 to 770 s each on 16 vCPUs (AMD EPYC, Intel Xeon).", "a search for a fragment's poses with the learned potential PET-MAD (73 atoms): 981 s on 16 vCPUs (AMD EPYC).", "a search for a step's saddles with the learned potential PET-MAD, 2 runs (73 to 97 atoms): 1,391 to 1,976 s each on 16 vCPUs (AMD EPYC).", "a search for a fragment's poses among spectators with the learned potential PET-MAD (97 atoms): 908 s on 16 vCPUs (AMD EPYC).", "rev-vdW-DF2 search for a saddle and its ends in our DFT code, with the learned potential PET-MAD choosing the steps (97 atoms): 1,071 s on 16 vCPUs (Intel Xeon).", "r²SCAN+rVV10 single point on a slab in our DFT code, with a search for lower electronic states, 2 runs (88 to 97 atoms): 213 to 386 s each on 16 vCPUs (Intel Xeon).", "optB88-vdW single point on a slab in our DFT code, with a search for lower electronic states, 2 runs (88 to 97 atoms): 93 to 138 s each on 16 vCPUs (Intel Xeon).", "RPBE single point on a slab in our DFT code, with a search for lower electronic states, 2 runs (88 to 97 atoms): 60 to 83 s each on 16 vCPUs (Intel Xeon).", "rev-vdW-DF2 force constants of an adsorbate by finite differences in our DFT code, 2 runs (97 atoms): 537 to 605 s each on 16 vCPUs (Intel Xeon)."]}